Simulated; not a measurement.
{"formula": "Ba2Pd4In3Bi", "space_group": "P-4m2", "property": "relaxed structure and formation energy", "method": {"name": "r²SCAN", "program": "dft", "known_error": "On alloys and other crystals with few anions or none in our tests, it missed measured formation enthalpies by 0.05 eV per atom and volumes by 1.5% on average. Its competing phases and elements may have used any of our builds. Put on one zero, their energies agreed within 0.13 meV per atom in nine of ten, but about one magnetic run in fifty ended in another state."}, "notes": ["A learned potential took the relaxation's first steps, and DFT finished it. No distortion of lower symmetry was looked for, except any that an order of spins or orbitals brings, so the crystal may be unstable against one.", "The values with spin–orbit coupling rest on a further run, with no atom moved. All the others leave it out.", "The hull is built from a list of measured and predicted phases of these elements, in the same method. Most of those were relaxed by a learned potential and then loosely by DFT, which in a few left the potential's cell as it was.", "In our tests the cohesive energies of 22 transition metals missed by 0.4 eV per atom on average, and a compound carries its elements' errors in proportion.", "Without spin–orbit coupling, which lowers free atoms of Tl, Pb, Bi and Po, the cohesive energy is too high.", "The states at the Fermi level are averaged over about 0.1 eV.", "A label such as Pd1 counts that element's sites, in the structure's order.", "Our list of phases has no other structure of this formula, so none was compared."], "structure": {"cell": {"a": 4.859, "c": 10.67}, "sites": [["Ba", "2g", 0, 0.5, 0.2393], ["Pd", "1a", 0, 0, 0], ["Pd", "1b", 0.5, 0.5, 0], ["Pd", "2g", 0, 0.5, 0.6308], ["In", "1c", 0.5, 0.5, 0.5], ["In", "2g", 0, 0.5, 0.8856], ["Bi", "1d", 0, 0, 0.5]], "relaxed_in": "r²SCAN", "before_relaxation": {"source": "a calculated one from the Alexandria database", "space_group": "P-4m2", "cell": {"a": 4.9, "c": 10.762}, "sites": [["Ba", "2g", 0, 0.5, 0.2393], ["Pd", "1a", 0, 0, 0], ["Pd", "1b", 0.5, 0.5, 0], ["Pd", "2g", 0, 0.5, 0.6309], ["In", "1c", 0.5, 0.5, 0.5], ["In", "2g", 0, 0.5, 0.8847], ["Bi", "1d", 0, 0, 0.5]]}}, "values": {"formation_energy_eV_per_atom": -0.68, "energy_above_hull_meV_per_atom": 92, "cohesive_energy_eV_per_atom": 3.67, "band_gap_eV": 0.0, "states_at_fermi_level_per_eV_per_atom": 0.42, "unenhanced_sommerfeld_coefficient_mJ_per_K2_per_mol_of_atoms": 0.98, "density_g_per_cm3": 8.27, "volume_Å3_per_atom": 25.19, "magnetic_order": "none", "formation_energy_with_spin_orbit_eV_per_atom": -0.67, "band_gap_with_spin_orbit_eV": 0.0, "states_at_fermi_level_with_spin_orbit_per_eV_per_atom": 0.44, "dimensions_of_bonding": 3, "is_polar": false, "nearest_neighbours_Å": {"Pd–In": 2.72, "Pd–Bi": 2.8, "Ba–Pd": 3.52}, "neighbours": {"Ba": "8 Pd (4 at 3.52 and 4 at 3.70 Å), 7 In (6 at 3.69 and 1 at 3.77 Å) and 2 Bi at 3.69 Å", "Pd1 and Pd2": "4 In at 2.72 Å, 4 Pd at 3.44 Å and 4 Ba at 3.52 Å", "Pd3": "3 In (1 at 2.72 and 2 at 2.80 Å), 2 Bi at 2.80 Å and 4 Ba at 3.70 Å", "In1": "4 Pd at 2.80 Å, 4 Bi at 3.44 Å and 4 Ba at 3.69 Å [distorted cuboctahedron]", "In2": "5 Pd at 2.72 Å and 5 Ba (4 at 3.69 and 1 at 3.77 Å)", "Bi": "4 Pd at 2.80 Å, 4 In at 3.44 Å and 4 Ba at 3.69 Å [distorted cuboctahedron]"}, "lowest_mixture_of_other_formulas": [{"formula": "BaPd3In2", "space_group": "P6mm", "share_of_atoms": 0.45, "formation_energy_eV_per_atom": -0.707, "structure_is_from": "our own calculations"}, {"formula": "Pd13In9", "space_group": "P-3m1", "share_of_atoms": 0.236, "formation_energy_eV_per_atom": -0.588, "structure_is_by_analogy": true}, {"formula": "Ba5Bi4", "space_group": "Cmce", "share_of_atoms": 0.225, "formation_energy_eV_per_atom": -1.181, "structure_is_by_analogy": true}, {"formula": "Pd2In3", "space_group": "P-3m1", "share_of_atoms": 0.089, "formation_energy_eV_per_atom": -0.556, "structure_is_from": "the Materials Project"}], "energy_above_that_mixture_meV_per_atom": 92}, "notes_on_the_results": {"notes": ["The formation energy is relative to bcc Ba, fcc Pd (ferromagnetic in r²SCAN, unlike the real metal; the moments lower that metal by about 10 meV per Pd atom), tetragonal In and rhombohedral Bi.", "No lower state came from starting with parallel or opposed spins."]}, "run_times": {"relaxation_and_ground_state": ["The learned potential PET-MAD, first guess at the structure, which DFT may not use (10 atoms): 8 s on 4 vCPUs (Intel Xeon).", "r²SCAN single point, 9 runs (10 atoms): from 16 s (128 k-points, light settings) to 34 s (384 k-points) on 4 vCPUs (AMD EPYC), summing to 4.1 min.", "r²SCAN single point, 2 runs (20 atoms, 64 k-points, spin-polarised, light settings): 16 to 28 s each on 16 vCPUs.", "r²SCAN relaxation (10 atoms, 144 k-points, 4 steps): 28 s on 4 vCPUs (AMD EPYC).", "r²SCAN single point with band energies (10 atoms, 192 k-points, bands at 101 k-points): 21 s on 16 vCPUs (AMD EPYC).", "r²SCAN single point with density of states (10 atoms, 72 k-points, 576-point k-mesh for the density of states): 35 s on 4 vCPUs (AMD EPYC).", "r²SCAN+SOC single point with density of states (10 atoms, 72 k-points, 576-point k-mesh for the density of states): 32 s on 16 vCPUs (AMD EPYC).", "Together these used 47 vCPU-minutes."]}}